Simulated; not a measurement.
{"formula": "Hf2MoCu", "space_group": "P4/mmm", "property": "relaxed structure and formation energy", "method": {"name": "r²SCAN", "program": "dft", "known_error": "On alloys and other crystals with few anions or none in our tests, it missed measured formation enthalpies by 0.05 eV per atom and volumes by 1.5% on average. Its competing phases and elements may have used any of our builds. Put on one zero, their energies agreed within 0.13 meV per atom in nine of ten, but about one magnetic run in fifty ended in another state."}, "notes": ["A learned potential took the relaxation's first steps, and DFT finished it. No distortion of lower symmetry was looked for, except any that an order of spins or orbitals brings, so the crystal may be unstable against one.", "The values with spin–orbit coupling rest on a further run, with no atom moved. All the others leave it out.", "The hull is built from a list of measured and predicted phases of these elements, in the same method. Most of those were relaxed by a learned potential and then loosely by DFT, which in a few left the potential's cell as it was.", "In our tests the cohesive energies of 22 transition metals missed by 0.4 eV per atom on average, and a compound carries its elements' errors in proportion.", "The states at the Fermi level are averaged over about 0.1 eV.", "The formation energy is relative to hcp Hf, bcc Mo and fcc Cu.", "Our list of phases has no other structure of this formula, so none was compared."], "structure": {"cell": {"a": 3.329, "c": 6.33}, "sites": [["Hf", "2g", 0, 0, 0.2461], ["Mo", "1c", 0.5, 0.5, 0], ["Cu", "1d", 0.5, 0.5, 0.5]], "relaxed_in": "r²SCAN", "before_relaxation": {"source": "a calculated one from the Alexandria database", "space_group": "P4/mmm", "cell": {"a": 3.354, "c": 6.329}, "sites": [["Hf", "2g", 0, 0, 0.2447], ["Mo", "1c", 0.5, 0.5, 0], ["Cu", "1d", 0.5, 0.5, 0.5]]}}, "values": {"formation_energy_eV_per_atom": -0.122, "energy_above_hull_meV_per_atom": 42, "cohesive_energy_eV_per_atom": 5.68, "band_gap_eV": 0.0, "states_at_fermi_level_per_eV_per_atom": 0.84, "unenhanced_sommerfeld_coefficient_mJ_per_K2_per_mol_of_atoms": 1.97, "density_g_per_cm3": 12.23, "volume_Å3_per_atom": 17.53, "magnetic_order": "none", "formation_energy_with_spin_orbit_eV_per_atom": -0.126, "band_gap_with_spin_orbit_eV": 0.0, "states_at_fermi_level_with_spin_orbit_per_eV_per_atom": 0.84, "dimensions_of_bonding": 3, "is_polar": false, "nearest_neighbours_Å": {"Hf–Mo": 2.82, "Hf–Cu": 2.85}, "neighbours": {"Hf": "4 Mo at 2.82 Å, 4 Cu at 2.85 Å and 6 Hf (1 at 3.12, 1 at 3.21 and 4 at 3.33 Å)", "Mo": "8 Hf at 2.82 Å, 2 Cu at 3.16 Å and 4 Mo at 3.33 Å", "Cu": "8 Hf at 2.85 Å, 2 Mo at 3.16 Å and 4 Cu at 3.33 Å"}, "lowest_mixture_of_other_formulas": [{"formula": "Hf2Cu", "space_group": "I4/mmm", "share_of_atoms": 0.462, "formation_energy_eV_per_atom": -0.153, "structure_is_from": "the Materials Project"}, {"formula": "HfMo2", "space_group": "Fd-3m", "share_of_atoms": 0.375, "formation_energy_eV_per_atom": -0.166, "structure_is_from": "the Materials Project"}, {"formula": "Hf7Cu10", "space_group": "Cmce", "share_of_atoms": 0.164, "formation_energy_eV_per_atom": -0.19, "structure_is_from": "the Materials Project"}], "energy_above_that_mixture_meV_per_atom": 42}, "notes_on_the_results": {"notes": ["No lower state came from starting with parallel or opposed spins."]}, "run_times": {"relaxation_and_ground_state": ["The learned potential PET-MAD, first guess at the structure, which DFT may not use (4 atoms): 11 s on 4 vCPUs (AMD EPYC).", "r²SCAN single point, 17 runs: from 6 s (4 atoms, 432 k-points, light settings) to 32 s (8 atoms, 243 k-points, spin-polarised, light settings) on 4 vCPUs (AMD EPYC), summing to 4.4 min.", "r²SCAN relaxation (4 atoms, 512 k-points, 5 steps): 12 s on 4 vCPUs (AMD EPYC).", "r²SCAN relaxation (4 atoms, 3,072 k-points, 5 steps): 14 s on 16 vCPUs (AMD EPYC).", "r²SCAN single point with band energies (4 atoms, 648 k-points, bands at 269 k-points): 15 s on 4 vCPUs (AMD EPYC).", "r²SCAN single point with density of states (4 atoms, 2,000 k-points): 28 s on 4 vCPUs (AMD EPYC).", "r²SCAN+SOC single point with density of states (4 atoms, 2,000 k-points): 17 s on 16 vCPUs (AMD EPYC).", "Together these used 30 vCPU-minutes."]}}